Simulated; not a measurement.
{"formula": "VBr2", "space_group": "P-3m1", "property": "dielectric response", "method": {"name": "r²SCAN+U+rVV10 (U = 1 eV on V) finite displacements for the vibrations and the Born charges, by forces and Berry phases, and HSE06 perturbation theory for the electronic permittivity, at 0 K, in its magnetic order and averaged over that order's domains", "program": "dft", "known_error": "In our tests of this method on magnetic insulators in which HSE06 gave a value, most of them with a U, the electronic permittivity was typically 5% from the measured one (12 crystals, whose mean errors reached 10%), and the static one typically 7% (15, many measured at room temperature, whose mean errors reached 21%), but no tested crystal was made of layers or chains."}, "notes": ["The indices and the reflectance, at normal incidence, hold well below the gap and above the vibrations, and the polarisability is by Clausius and Mossotti's relation. A single permittivity is a mean over directions, and the single index and the reflectance follow from the mean electronic permittivity. The principal indices are listed lowest first, and the birefringence is their spread.", "Tensors have x along a and y in the plane of a and b, and a Born tensor is that of the atom at its site's listed position, with a row for each direction of the field.", "The listed frequencies are harmonic, at Γ and transverse, with each degenerate set given once. Stability away from Γ wasn't calculated.", "The remaining notes are on the crystal's structure and ground state.", "A non-collinear magnetic order, of which none was calculated, may be lower.", "In our tests on five chlorides and bromides, the gap in r²SCAN with a U was up to 1.5 eV too narrow.", "r²SCAN+U+rVV10 can choose the wrong magnetic order, or give one to a crystal that really has none."], "caution": "Some of these results are doubtful; see the notes after them.", "structure": {"cell": {"a": 3.775, "c": 6.22}, "sites": [["V", "1a", 0, 0, 0], ["Br", "2d", "1/3", "2/3", 0.2415]], "relaxed_in": "r²SCAN+U+rVV10 (U = 1 eV on V)", "starting_structure": "a calculated one from the Materials Project"}, "values": {"static_permittivity": 4.73, "electronic_permittivity": 3.79, "ionic_permittivity": 0.94, "refractive_index": 1.95, "principal_refractive_indices": [1.817, 2.008, 2.008], "birefringence": 0.192, "reflectance_below_the_gap": 0.103, "electronic_polarisability_Å3_per_formula_unit": 8.83, "static_permittivity_tensor": [[5.31, 0, 0], [0, 5.31, 0], [0, 0, 3.57]], "electronic_permittivity_tensor": [[4.03, 0, 0], [0, 4.03, 0], [0, 0, 3.3]], "born_charges_e": [{"site": "V", "mean": 1.64, "tensor": [[1.95, 0, 0], [0, 1.95, 0], [0, 0, 1.03]]}, {"site": "Br", "mean": -0.82, "tensor": [[-0.98, 0, 0], [0, -0.98, 0], [0, 0, -0.51]]}], "infrared_active_frequencies_cm-1": [222, 258], "permittivity_that_each_adds": [0.85, 0.09], "other_optical_frequencies_cm-1": [122, 159], "highest_polar_longitudinal_frequency_cm-1": 268}, "ground_state": {"method": "r²SCAN+U+rVV10", "program": "dft", "energy_above_hull_meV_per_atom": 0, "magnetic_order": "antiferromagnetic"}, "notes_on_the_results": {"notes": ["Those differ slightly, which adds to the error of any difference between the runs, and can by itself fail a check.", "Perturbation theory here doesn't take r²SCAN with spin, so the electronic permittivity is HSE06's, on the same structure. The field's k-mesh was a little too coarse. So HSE06's response is corrected by half of the change that PBEsol+U shows from that mesh to a converged one, since HSE06's electronic permittivity changed by about that share in our tests. Uncorrected, the mean electronic permittivity is 3.73.", "Of the 0.94 that the ions add to the mean permittivity, 0.85 comes from the vibration at 222 cm⁻¹ (kinetic energy 76% V and 24% Br) and 0.09 from that at 258 cm⁻¹ (76% V and 24% Br). The polar vibrations' mean frequency, weighted by what each adds and taken over inverse squares, is 225 cm⁻¹.", "The lowest optical vibration's kinetic energy is 100% Br, and the highest one's 76% V and 24% Br.", "The structure's symmetry forbids piezoelectricity.", "For comparison, the crystal was relaxed again and calculated wholly in PBEsol, with a U of 2.4 eV on V, without dispersion forces. Its volume there is 4.2% larger. Its gap on the k-mesh is then 2.81 eV. That gives a mean electronic permittivity of 3.95 and a static one of 4.73, with the lowest vibration at 119 cm⁻¹. That relaxation, and any run in PBEsol with phonons or Berry phases, count in this record's times, but not in its values.", "The remaining notes are on the crystal's structure and ground state.", "In its magnetic order, a distortion strains the crystal by up to 0.5% and shifts atoms by up to 0.03 Å, which is averaged out in the structure that is given."]}, "run_times": {"this_property": ["r²SCAN+U+rVV10 finite-difference Γ-point phonons with their ground state (12 atoms, 30 k-points, spin-polarised): 77 s on 16 vCPUs (AMD EPYC).", "r²SCAN+U+rVV10 single point with Berry-phase polarisation, 10 runs (12 atoms, 4×4×4 k-mesh, spin-polarised): 9 to 19 s each on 16 vCPUs, summing to 2.5 min.", "HSE06 single point (12 atoms, 9 k-points, spin-polarised): 16 s on 16 vCPUs (AMD EPYC).", "HSE06 DFPT permittivity and Born charges with their ground state (12 atoms, 9 k-points, spin-polarised): 14 min on 16 vCPUs (AMD EPYC).", "PBEsol+U single point, 2 runs (12 atoms, spin-polarised): 9 s (30 k-points) and 20 s (120 k-points) on 4 vCPUs (AMD EPYC).", "PBEsol+U single point with band energies, 6 runs (12 atoms, 120 k-points, spin-polarised): from 8 s (bands at 31 k-points) to 15 s (bands at 78 k-points) on 16 vCPUs (AMD EPYC), summing to 70 s.", "PBEsol+U DFPT permittivity and Born charges with their ground state (12 atoms, 9 k-points, spin-polarised): 53 s on 4 vCPUs (AMD EPYC).", "PBEsol+U DFPT permittivity and Born charges with their ground state (12 atoms, 50 k-points, further k-points of its own for the field's response, spin-polarised): 22 s on 16 vCPUs (AMD EPYC).", "PBEsol+U relaxation, 2 runs (12 atoms, spin-polarised): 11 s (30 k-points, 9 steps) and 11 s (120 k-points, 2 steps) on 16 vCPUs (AMD EPYC).", "PBEsol+U DFPT Γ-point phonons, permittivity and Born charges with their ground state (12 atoms, 48 k-points, further k-points of its own for the field's response, spin-polarised): 53 s on 16 vCPUs (AMD EPYC).", "Together these used 5.7 vCPU-hours."]}}